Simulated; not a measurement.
{"material": "P4/mmm FePt(101) on P6/mmm TaB₂(0001)", "family": "joints between two conductors", "design": {"substrate": "TaB2", "film": "FePt", "fit": 1}, "method": "One abrupt interface between two stoichiometric slabs in vacuum, at 0 K, with the film strained to the substrate. Indices are on the axes of each space group's standard setting. Each crystal was relaxed beforehand in r²SCAN+rVV10 in VASP. The learned potential PET-MAD ranked its faces and endings, and with D3 chose the arrangement, and but for magnetic metals and some other magnets set the film's thinning and inner displacements and each slab's far face, which DFT holds as they are. r²SCAN+rVV10 in our DFT code (PAW, 480 eV, dipole correction) relaxed up to 6 Å on each side of the interface, and the same atoms of each slab alone, for up to three pairs of endings. The values are those of the pair with the highest work of separation less the cost of its two cuts, which is the potential's less what the bare slabs gain in DFT.", "check_against_measurements": {"summary": "The works were compared with published values for 30 pairs. The 6 pairs of solid elements, whose values rest on estimated surface energies, were 0.27 J/m² off (root mean square), but the 24 of a metal on a carbide, nitride or boride, mostly measured as liquid drops and then raised by 28% (the median by which the solid metals' calculated surface energies exceed their liquids' measured surface tensions), were 1.3 J/m² too high on average, and their differences hardly beat predicting none (1.15 against 1.26 J/m²). The work functions of 41 faces, nearly all of elements, were 0.31 eV off, and 0.11 eV too low on average. Works between other compounds, and the distance, are unchecked. About a fifth of the library was added after this comparison: most of its magnets, ordered alloys and semimetals, every crystal of over 24 atoms, and those with Pr, Nd or a noble gas.", "properties": {"work of separation": {"bar": "missed, with an error in a change of 1.18 J/m², against a bar of 0.45 and 1.44 for predicting no change", "least_change_taken_as_resolved": "1.45 J/m²"}, "contact potential": {"bar": "missed, with an error in a change of 0.41 eV, against a bar of 0.30 and 0.82 for predicting no change", "least_change_taken_as_resolved": "0.45 eV"}}}, "warnings": ["Nothing tests how far the two crystals would react in time, or whether this interface could be grown. Other faces, endings or oxygen contents can give very different values."], "substrate": {"formula": "TaB2", "space_group": "P6/mmm", "lattice_lengths_A": [3.082, 3.082, 3.31], "face": "(0001)", "cells_in_the_ending": 1, "outer_planes_before_relaxing": "Ta, B₂ at 1.7 Å", "on_the_relaxed_bare_face": "each element's outermost atom lies at a depth of 0.0 Å for Ta and 1.5 Å for B", "bare_work_function_eV": 4.91}, "film": {"formula": "FePt", "space_group": "P4/mmm", "lattice_lengths_A": [2.727, 2.727, 3.709], "face": "(101)", "cells_in_the_ending": 1, "outer_planes_before_relaxing": "FePt, FePt at 2.2 Å", "on_the_relaxed_bare_face": "each element's outermost atom lies at a depth of 0.0 Å for Fe and 0.2 Å for Pt", "note": "The lattice lengths are the unstrained crystal's, and the bare levels the strained film's.", "bare_work_function_eV": 4.86}, "fit": "2 cells of FePt(101) on 3 of TaB₂(0001), with [11-1] along [1-100], in 24.7 Å² and 60 atoms; the film is strained by +0.4% and −2.1% in the plane and +0.9% along its normal", "values": {"work_of_separation_J_per_m2": 5.12, "shortest_distance_across_A": 2.57, "contact_potential_eV": -0.05}, "standard_errors": {}, "definitions": {"work_of_separation_J_per_m2": "The energy to part the interface into two relaxed slabs, with the film still strained.", "shortest_distance_across_A": "The shortest distance between an atom of the substrate and one of the film.", "contact_potential_eV": "The film's work function less the substrate's, on the bare faces that join."}, "search": ["the learned potential PET-MAD, with D3's dispersion, relaxed 32 placings of 2 pairs of endings, and has a work of separation of 5.65 J/m² for this one", "TaB₂ ends, before relaxing and in one cell of its face, in Ta, B₂ at 1.7 Å", "FePt ends, before relaxing and in one cell of its face, in FePt, FePt at 2.2 Å", "FePt's (101) is (111) on the fcc-like axes that are often used for it", "the potential has no spin, and was given Cr in place of Fe", "in the search, ferromagnetic FePt kept its bulk's structure throughout"], "other_endings": ["in the same DFT with TaB₂ ending in B₂, Ta at 1.7 Å, which ranks 1.51 J/m² behind: contact potential −1.47 eV and work of separation 3.70 J/m², with a bare work function of 6.32 eV for TaB₂ and Pt–B nearest across (its joined cell's furthest atom, of Fe, moved 0.55 Å)"], "bonding": "shortest distance across 2.57 Å (Fe–Ta, the film's atom first); contacts within 1.17 times their covalent radii and 0.7 Å of both atoms' shortest: Fe–Ta 8.1 per nm² at 2.57–2.58 Å, Pt–Ta 24.3 per nm² at 2.61–2.98 Å", "structure": {"cell_A": [[0.0, 5.338, 0.0], [-4.623, -2.669, 0.0], [0.0, 0.0, 38.4]], "symbols": "B B Ta B B Ta B B Ta B B Ta B B Ta B B Ta B B Ta B B Ta B B Ta B B Ta B B Ta B B Ta Fe Pt Fe Pt Fe Pt Fe Pt Fe Pt Fe Pt Fe Pt Fe Pt Fe Pt Fe Pt Fe Pt Fe Pt", "substrate_atoms": 36, "positions_from_the_learned_potential_A": [[-3.08, 1.78, 6.79], [-1.54, 0.89, 6.79], [-3.08, -0.0, 8.42], [-3.08, 1.78, 10.06], [-1.54, 0.89, 10.06], [-3.08, -0.0, 11.7], [-3.08, 1.78, 13.35], [-1.54, 0.89, 13.35], [-3.08, 0.0, 15.0], [-3.08, 1.78, 16.66], [-1.55, 0.89, 16.64], [-3.12, -0.01, 18.25], [-4.62, -0.89, 6.79], [-3.08, 3.56, 6.79], [-4.62, 2.67, 8.42], [-0.0, 1.78, 10.06], [-3.08, -1.78, 10.06], [0.0, 0.0, 11.7], [0.0, 1.78, 13.35], [-3.08, -1.78, 13.35], [-4.62, 2.67, 15.0], [-4.62, -0.89, 16.62], [-3.08, 3.56, 16.65], [-0.02, 0.03, 18.23], [-1.54, 4.45, 6.79], [-4.62, 0.89, 6.79], [-1.54, 2.67, 8.42], [-1.54, 4.45, 10.06], [-0.0, 3.56, 10.06], [-1.54, 2.67, 11.7], [-1.54, 4.45, 13.35], [0.0, 3.56, 13.35], [-1.54, 2.67, 15.01], [-1.54, -0.89, 16.66], [-4.62, 0.9, 16.64], [-1.5, 2.65, 18.19], [-1.74, 1.45, 31.61], [-4.06, 0.11, 31.61], [-0.93, 2.85, 29.39], [-0.93, 0.18, 29.39], [-0.12, 4.26, 27.17], [-0.12, 1.59, 27.17], [-1.62, 1.66, 24.96], [-3.93, 0.32, 24.96], [-0.81, 3.06, 22.74], [-0.81, 0.4, 22.74], [-2.31, 0.47, 20.52], [-0.0, 1.8, 20.52], [-4.06, 2.78, 31.61], [-1.74, 4.12, 31.61], [-3.24, -1.15, 29.39], [-3.24, 1.52, 29.39], [-2.43, 0.25, 27.17], [-2.43, 2.92, 27.17], [-3.93, 2.99, 24.96], [-1.62, 4.33, 24.96], [-3.12, -0.94, 22.74], [-3.12, 1.73, 22.74], [-0.0, 4.47, 20.52], [-2.31, 3.13, 20.52]], "relaxed_positions_A": [[-3.08, 1.78, 6.79], [-1.54, 0.89, 6.79], [-3.08, -0.0, 8.42], [-3.08, 1.78, 10.06], [-1.54, 0.89, 10.06], [-3.08, 0.0, 11.7], [-3.08, 1.78, 13.35], [-1.54, 0.89, 13.35], [-3.08, 0.0, 15.0], [-3.08, 1.78, 16.67], [-1.54, 0.89, 16.67], [-3.11, -0.04, 18.24], [-4.62, -0.89, 6.79], [-3.08, 3.56, 6.79], [-4.62, 2.67, 8.42], [-0.0, 1.78, 10.06], [-3.08, -1.78, 10.06], [0.0, 0.0, 11.7], [0.0, 1.78, 13.35], [-3.08, -1.78, 13.35], [-4.62, 2.66, 15.0], [-4.62, -0.89, 16.64], [-3.08, 3.56, 16.64], [0.03, 0.05, 18.24], [-1.54, 4.45, 6.79], [-4.62, 0.89, 6.79], [-1.54, 2.67, 8.42], [-1.54, 4.45, 10.06], [-0.0, 3.56, 10.06], [-1.54, 2.67, 11.7], [-1.54, 4.45, 13.35], [0.0, 3.56, 13.35], [-1.54, 2.67, 15.0], [-1.54, -0.89, 16.67], [-4.62, 0.89, 16.67], [-1.54, 2.66, 18.2], [-1.97, 1.83, 31.61], [-4.28, 0.5, 31.61], [-1.16, 3.24, 29.39], [-1.16, 0.57, 29.39], [-0.35, 4.64, 27.17], [-0.35, 1.97, 27.17], [-1.85, 2.04, 24.95], [-4.17, 0.7, 24.98], [-1.1, 3.35, 22.76], [-1.07, 0.72, 22.77], [-2.6, 0.75, 20.63], [-0.3, 2.01, 20.44], [-4.28, 3.17, 31.61], [-1.97, 4.5, 31.61], [-3.47, -0.77, 29.39], [-3.47, 1.9, 29.39], [-2.66, 0.64, 27.17], [-2.66, 3.31, 27.17], [-4.16, 3.38, 24.95], [-1.86, 4.7, 24.98], [-3.39, -0.62, 22.75], [-3.39, 2.06, 22.77], [-0.38, 4.6, 20.66], [-2.69, 3.37, 20.44]], "largest_force_eV_per_A": 0.075}, "run_times": ["structure search with the learned potential PET-MAD and D3 (60 atoms): 118 s on 16 vCPUs (AMD EPYC).", "r²SCAN+rVV10 relaxation of a slab in our DFT code, 6 runs (24 to 60 atoms): 31 to 956 s each on 16 vCPUs (AMD EPYC, Intel Xeon).", "r²SCAN+rVV10 single point of a slab in our DFT code, 5 runs (24 to 60 atoms): 21 to 393 s each on 16 vCPUs (AMD EPYC, Intel Xeon)."]}